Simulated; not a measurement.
{"series": "Adatoms on Cu(111)", "what_changes": "the adatom", "about": "These values are gathered from the members' own records, and the series may have further members that aren't given here. A pair of members is compared in the methods that have both. The methods disagree on it if two put it in opposite orders, each by more than any stated margin, and it's otherwise too close to tell if one is within that margin. Signs are counted likewise. A percentage is null where the mean size is within the margin. Agreement between methods doesn't show that they're right.", "quantities": [{"quantity": "barrier for hopping, in the easiest direction, in eV", "methods_and_checks": ["Plane-wave PAW in the DFT code. Sites and paths were searched on a learned potential that was corrected to each member's first method, and were converged in every semilocal one, while any hybrid's values are single points. A barrier for hopping is the highest saddle on the lowest route that was found from the adatom's lowest site to a copy of it, less that site's energy. On flat faces, mostly of metals, r²SCAN+rVV10's barriers have a median error of 26% against 87 measurements, which misses our mark of 20%."], "members": [{"member": "H", "r²SCAN+rVV10": 0.135, "PBEsol": 0.139, "RPBE": 0.124}, {"member": "B", "r²SCAN+rVV10": 0.053, "PBEsol": 0.065, "RPBE": 0.097}, {"member": "N", "r²SCAN+rVV10": 0.272, "PBEsol": 0.286, "RPBE": 0.28}, {"member": "O", "r²SCAN+rVV10": 0.399, "PBEsol": 0.4, "RPBE": 0.373}, {"member": "F", "r²SCAN+rVV10": 0.118, "PBEsol": 0.099, "RPBE": 0.068}, {"member": "Na", "note": "Its own record lists a doubt.", "r²SCAN+rVV10": 0.006, "PBEsol": 0.006, "RPBE": 0.006}, {"member": "Mg", "r²SCAN+rVV10": 0.023, "PBEsol": 0.023, "RPBE": 0.021}, {"member": "Al", "r²SCAN+rVV10": 0.049, "PBEsol": 0.048, "RPBE": 0.044}, {"member": "Si", "r²SCAN+rVV10": 0.061, "PBEsol": 0.06, "RPBE": 0.056}, {"member": "P", "r²SCAN+rVV10": 0.074, "PBEsol": 0.073, "RPBE": 0.076}, {"member": "S", "r²SCAN+rVV10": 0.159, "PBEsol": 0.163, "RPBE": 0.172}, {"member": "Cl", "r²SCAN+rVV10": 0.085, "PBEsol": 0.091, "RPBE": 0.053}, {"member": "Ti", "r²SCAN+rVV10": 0.009, "PBEsol": 0.017, "RPBE": 0.007}, {"member": "V", "r²SCAN+rVV10": 0.037, "PBEsol": 0.02, "RPBE": 0.026}, {"member": "Cr", "r²SCAN+rVV10": 0.026, "PBEsol": 0.027, "RPBE": 0.023}, {"member": "Mn", "r²SCAN+rVV10": 0.029, "PBEsol": 0.03, "RPBE": 0.027}, {"member": "Fe", "r²SCAN+rVV10": 0.054, "PBEsol": 0.047, "RPBE": 0.05}, {"member": "Co", "r²SCAN+rVV10": 0.037, "PBEsol": 0.05, "RPBE": 0.042}, {"member": "Ni", "r²SCAN+rVV10": 0.054, "PBEsol": 0.05, "RPBE": 0.042}, {"member": "Cu", "r²SCAN+rVV10": 0.058, "PBEsol": 0.059, "RPBE": 0.052}, {"member": "Zn", "r²SCAN+rVV10": 0.055, "PBEsol": 0.055, "RPBE": 0.044}, {"member": "Ga", "r²SCAN+rVV10": 0.054, "PBEsol": 0.053, "RPBE": 0.038}, {"member": "Ge", "r²SCAN+rVV10": 0.067, "PBEsol": 0.067, "RPBE": 0.061}, {"member": "Y", "r²SCAN+rVV10": 0.017, "PBEsol": 0.02, "RPBE": 0.013}, {"member": "Zr", "note": "Its own record lists a doubt.", "r²SCAN+rVV10": 0.012, "PBEsol": 0.035, "RPBE": 0.024}, {"member": "Nb", "r²SCAN+rVV10": 0.021, "PBEsol": 0.009, "RPBE": 0.014}, {"member": "Mo", "r²SCAN+rVV10": 0.021, "PBEsol": 0.021, "RPBE": 0.019}, {"member": "Ru", "r²SCAN+rVV10": 0.021, "PBEsol": 0.017, "RPBE": 0.011}, {"member": "Rh", "note": "Its own record lists a doubt.", "r²SCAN+rVV10": 0.033, "PBEsol": 0.045, "RPBE": 0.032}, {"member": "Pd", "r²SCAN+rVV10": 0.045, "PBEsol": 0.044, "RPBE": 0.039}, {"member": "Ag", "r²SCAN+rVV10": 0.043, "PBEsol": 0.044, "RPBE": 0.037}, {"member": "In", "r²SCAN+rVV10": 0.031, "PBEsol": 0.031, "RPBE": 0.021}, {"member": "Sn", "r²SCAN+rVV10": 0.047, "PBEsol": 0.047, "RPBE": 0.044}, {"member": "Sb", "r²SCAN+rVV10": 0.035, "PBEsol": 0.037, "RPBE": 0.04}, {"member": "Hf", "r²SCAN+rVV10": 0.034, "PBEsol": 0.05, "RPBE": 0.042}, {"member": "Ta", "r²SCAN+rVV10": 0.027, "PBEsol": 0.05, "RPBE": 0.037}, {"member": "W", "r²SCAN+rVV10": 0.017, "PBEsol": 0.026, "RPBE": 0.013}, {"member": "Re", "r²SCAN+rVV10": 0.022, "PBEsol": 0.006, "RPBE": 0.017}, {"member": "Os", "r²SCAN+rVV10": 0.026, "PBEsol": 0.052, "RPBE": 0.037}, {"member": "Ir", "r²SCAN+rVV10": 0.036, "PBEsol": 0.091, "RPBE": 0.079}, {"member": "Pt", "r²SCAN+rVV10": 0.051, "PBEsol": 0.05, "RPBE": 0.041}, {"member": "Au", "r²SCAN+rVV10": 0.063, "PBEsol": 0.063, "RPBE": 0.061}, {"member": "Pb", "r²SCAN+rVV10": 0.041, "PBEsol": 0.041, "RPBE": 0.037}, {"member": "Bi", "r²SCAN+rVV10": 0.031, "PBEsol": 0.033, "RPBE": 0.035}], "agreement": {"margin": 0.02, "all methods": {"on_each_member's_sign": {"agree": 34, "disagree": 0, "too_close_to_tell": 10}, "on_each_pair's_order": {"agree": 407, "disagree": 8, "too_close_to_tell": 531}}, "PBEsol against r²SCAN+rVV10": {"on_each_member's_sign": {"agree": 35, "disagree": 0, "too_close_to_tell": 9}, "on_each_pair's_order": {"agree": 452, "disagree": 4, "too_close_to_tell": 490}, "mean_difference": 0.00345, "mean_absolute_difference_as_percent_of_the_mean_size": 12.4, "mean_absolute_difference_in_changes_between_members_as_percent_of_their_mean_size": 21.8}, "RPBE against r²SCAN+rVV10": {"on_each_member's_sign": {"agree": 35, "disagree": 0, "too_close_to_tell": 9}, "on_each_pair's_order": {"agree": 426, "disagree": 6, "too_close_to_tell": 514}, "mean_difference": -0.00257, "mean_absolute_difference_as_percent_of_the_mean_size": 17.1, "mean_absolute_difference_in_changes_between_members_as_percent_of_their_mean_size": 27.0}}}, {"quantity": "adsorption energy, in eV", "methods_and_checks": ["Plane-wave PAW in the DFT code. Sites and paths were searched on a learned potential that was corrected to each member's first method, and were converged in every semilocal one, while any hybrid's values are single points. An adsorption energy is from the clean slab and the free atom, and is negative where the atom binds. Against 26 measured adsorption energies of metal atoms, nearly all on metals, r²SCAN+rVV10's median error is 26% (0.53 eV; always guessing the measured median gives 15%), and it binds too strongly in 21. That misses our mark of 10%."], "members": [{"member": "H", "r²SCAN+rVV10": -2.658, "PBEsol": -2.694, "RPBE": -2.351}, {"member": "B", "r²SCAN+rVV10": -4.257, "PBEsol": -4.613, "RPBE": -3.822}, {"member": "N", "r²SCAN+rVV10": -3.424, "PBEsol": -4.12, "RPBE": -3.303}, {"member": "O", "r²SCAN+rVV10": -4.575, "PBEsol": -5.01, "RPBE": -4.159}, {"member": "F", "r²SCAN+rVV10": -3.974, "PBEsol": -4.133, "RPBE": -3.57}, {"member": "Na", "note": "Its own record lists a doubt.", "r²SCAN+rVV10": -2.282, "PBEsol": -2.207, "RPBE": -1.809}, {"member": "Mg", "r²SCAN+rVV10": -2.058, "PBEsol": -1.951, "RPBE": -1.348}, {"member": "Al", "r²SCAN+rVV10": -3.33, "PBEsol": -3.386, "RPBE": -2.638}, {"member": "Si", "r²SCAN+rVV10": -4.114, "PBEsol": -4.309, "RPBE": -3.463}, {"member": "P", "r²SCAN+rVV10": -3.856, "PBEsol": -4.146, "RPBE": -3.291}, {"member": "S", "r²SCAN+rVV10": -4.603, "PBEsol": -4.782, "RPBE": -3.938}, {"member": "Cl", "r²SCAN+rVV10": -3.52, "PBEsol": -3.52, "RPBE": -2.875}, {"member": "Ti", "r²SCAN+rVV10": -3.407, "PBEsol": -3.847, "RPBE": -2.949}, {"member": "V", "r²SCAN+rVV10": -2.98, "PBEsol": -3.286, "RPBE": -2.513}, {"member": "Cr", "r²SCAN+rVV10": -2.407, "PBEsol": -2.555, "RPBE": -1.916}, {"member": "Mn", "r²SCAN+rVV10": -2.705, "PBEsol": -2.848, "RPBE": -2.042}, {"member": "Fe", "r²SCAN+rVV10": -3.021, "PBEsol": -3.252, "RPBE": -2.362}, {"member": "Co", "r²SCAN+rVV10": -3.142, "PBEsol": -3.315, "RPBE": -2.401}, {"member": "Ni", "r²SCAN+rVV10": -3.138, "PBEsol": -3.609, "RPBE": -2.583}, {"member": "Cu", "r²SCAN+rVV10": -3.188, "PBEsol": -3.116, "RPBE": -2.338}, {"member": "Zn", "r²SCAN+rVV10": -1.523, "PBEsol": -1.413, "RPBE": -0.73}, {"member": "Ga", "r²SCAN+rVV10": -3.016, "PBEsol": -3.064, "RPBE": -2.291}, {"member": "Ge", "r²SCAN+rVV10": -3.788, "PBEsol": -3.943, "RPBE": -3.056}, {"member": "Y", "r²SCAN+rVV10": -4.307, "PBEsol": -4.522, "RPBE": -3.423}, {"member": "Zr", "note": "Its own record lists a doubt.", "r²SCAN+rVV10": -4.101, "PBEsol": -4.706, "RPBE": -3.547}, {"member": "Nb", "r²SCAN+rVV10": -3.423, "PBEsol": -3.953, "RPBE": -2.963}, {"member": "Mo", "r²SCAN+rVV10": -2.536, "PBEsol": -2.866, "RPBE": -2.032}, {"member": "Ru", "r²SCAN+rVV10": -3.453, "PBEsol": -3.868, "RPBE": -2.733}, {"member": "Rh", "note": "Its own record lists a doubt.", "r²SCAN+rVV10": -3.467, "PBEsol": -4.182, "RPBE": -2.979}, {"member": "Pd", "r²SCAN+rVV10": -3.548, "PBEsol": -3.473, "RPBE": -2.519}, {"member": "Ag", "r²SCAN+rVV10": -2.726, "PBEsol": -2.623, "RPBE": -1.846}, {"member": "In", "r²SCAN+rVV10": -2.927, "PBEsol": -2.911, "RPBE": -2.17}, {"member": "Sn", "r²SCAN+rVV10": -3.612, "PBEsol": -3.71, "RPBE": -2.833}, {"member": "Sb", "r²SCAN+rVV10": -3.307, "PBEsol": -3.503, "RPBE": -2.595}, {"member": "Hf", "r²SCAN+rVV10": -4.302, "PBEsol": -4.75, "RPBE": -3.499}, {"member": "Ta", "r²SCAN+rVV10": -4.079, "PBEsol": -4.58, "RPBE": -3.331}, {"member": "W", "r²SCAN+rVV10": -3.137, "PBEsol": -3.582, "RPBE": -2.616}, {"member": "Re", "r²SCAN+rVV10": -3.13, "PBEsol": -3.325, "RPBE": -2.284}, {"member": "Os", "r²SCAN+rVV10": -3.885, "PBEsol": -4.324, "RPBE": -3.111}, {"member": "Ir", "r²SCAN+rVV10": -4.19, "PBEsol": -4.897, "RPBE": -3.591}, {"member": "Pt", "r²SCAN+rVV10": -4.732, "PBEsol": -4.919, "RPBE": -3.832}, {"member": "Au", "r²SCAN+rVV10": -3.461, "PBEsol": -3.322, "RPBE": -2.457}, {"member": "Pb", "r²SCAN+rVV10": -3.391, "PBEsol": -3.519, "RPBE": -2.669}, {"member": "Bi", "r²SCAN+rVV10": -2.99, "PBEsol": -3.263, "RPBE": -2.368}], "agreement": {"margin": 0.02, "all methods": {"on_each_member's_sign": {"agree": 44, "disagree": 0}, "on_each_pair's_order": {"agree": 816, "disagree": 95, "too_close_to_tell": 35}}, "PBEsol against r²SCAN+rVV10": {"on_each_member's_sign": {"agree": 44, "disagree": 0}, "on_each_pair's_order": {"agree": 849, "disagree": 69, "too_close_to_tell": 28}, "mean_difference": -0.233, "mean_absolute_difference_as_percent_of_the_mean_size": 7.8, "mean_absolute_difference_in_changes_between_members_as_percent_of_their_mean_size": 34.0}, "RPBE against r²SCAN+rVV10": {"on_each_member's_sign": {"agree": 44, "disagree": 0}, "on_each_pair's_order": {"agree": 845, "disagree": 73, "too_close_to_tell": 28}, "mean_difference": 0.648, "mean_absolute_difference_as_percent_of_the_mean_size": 19.1, "mean_absolute_difference_in_changes_between_members_as_percent_of_their_mean_size": 26.3}}}]}